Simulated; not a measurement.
{"formula": "C5H5BF4KNO", "space_group": "Pbcm", "property": "band gap", "method": {"name": "HSE06, without phonons or spin–orbit coupling, but for the values that name the coupling", "program": "dft", "known_error": "In our tests on crystals other than halides to which it gave 4 to 6 eV, HSE06 missed 14 measured band gaps by 0.4 eV on average, nearly always too narrow, and 28 edges of absorption by as much, either way."}, "notes": ["HSE06's band edges were sought on its k-mesh, at points where the ground state's bands lie at or near their edges, and where its own levels pointed to a narrower gap. So a place that symmetry doesn't fix is usually taken from those bands, and is only rough.", "Coordinates of k are in the reciprocal axes of the conventional cell."], "values": {"band_gap_eV": 4.98, "gap_type": "indirect, but nearly direct", "valence_top_at": "Γ", "conduction_bottom_at": "near k = (0.5, 0, 0.33)", "least_direct_gap_eV": 5.01, "least_direct_gap_at": "zone-boundary point k = (0.5, 0, 0)", "band_gap_with_spin_orbit_eV": 4.98}, "structure": {"cell": {"a": 8.5, "b": 13.686, "c": 6.859}, "sites": [["K", "4d", 0.027, 0.19, 0.25], ["B", "4d", 0.1729, 0.425, 0.25], ["C", "4d", 0.3165, 0.9701, 0.25], ["C", "4d", 0.3592, 0.4469, 0.25], ["C", "4d", 0.4231, 0.5408, 0.25], ["C", "4d", 0.4152, 0.0502, 0.25], ["C", "4d", 0.4662, 0.3697, 0.25], ["O", "4c", 0.7963, 0.25, 0], ["N", "4d", 0.3771, 0.8799, 0.25], ["H", "4d", 0.1893, 0.978, 0.25], ["H", "4d", 0.3487, 0.6053, 0.25], ["H", "4d", 0.4243, 0.2948, 0.25], ["H", "8e", 0.2717, 0.7096, 0.5818], ["F", "4d", 0.0836, 0.5112, 0.25], ["F", "4d", 0.3503, 0.1403, 0.25], ["F", "8e", 0.1297, 0.1323, 0.5851]], "relaxed_in": "r²SCAN+rVV10", "starting_structure": "a measured one from the Crystallography Open Database"}, "ground_state": {"method": "r²SCAN+rVV10", "program": "dft", "energy_above_hull_meV_per_atom": 268, "band_gap_eV": 4.17, "magnetic_order": "none"}, "notes_on_the_results": {"notes": ["Spin–orbit coupling doesn't change the gap in r²SCAN on this structure, and so is taken not to change HSE06's."]}, "run_times": {"this_property": ["HSE06 single point with band energies (72 atoms, 8 k-points, bands at 5 k-points): 35 s on 32 vCPUs (AMD EPYC).", "r²SCAN single point, 2 runs (72 atoms): 11 s (18 k-points) and 20 s (48 k-points) on 16 vCPUs (AMD EPYC).", "r²SCAN single point with band energies, 2 runs (72 atoms, 18 k-points): 35 s (bands at 44 k-points) and 53 s (bands at 73 k-points) on 16 vCPUs (AMD EPYC).", "r²SCAN+SOC single point with band energies (72 atoms, 18 k-points, with a search for the band edges over many further k-points): 47 s on 16 vCPUs (AMD EPYC).", "Together these used 63 vCPU-minutes.", "Of these, the runs added for a study of the band edges with spin–orbit coupling (methods run: r²SCAN, r²SCAN+SOC) used 44 vCPU-minutes.", "A calculation may also rest on runs that weren't added for it."]}}